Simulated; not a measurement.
{"formula": "Ba2CaMg3Sn4", "space_group": "P-4m2", "property": "Mössbauer parameters", "of": {"nucleus": "119Sn"}, "method": {"name": "r²SCAN", "program": "dft", "known_error": "In our tests its isomer shifts missed 27 measured ones by 0.12 mm/s on average, and its splittings were typically a quarter off, and too large for tin(II)."}, "notes": ["The parameters are for atoms at rest. Velocities are for the γ ray of 23.87 keV. The splitting has the sign of eQVzz, for the excited level's tabulated quadrupole moment Q of −132 mb (Stone, IAEA, INDC(NDS)-0833, 2021). A site's number counts its element's sites in the structure's order.", "The isomer shift is against CaSnO₃ or SnO₂, from the density at the nucleus by a straight line that is fitted to the measured shifts of 27 sites. How well it ranks similar crystals hasn't been tested.", "Spin–orbit coupling is left out, which can move the gradients at and beside Sn. In our tests it moved some heavy elements' by next to nothing, and Bi's in Bi₂Se₃ by over half."], "structure": {"cell": {"a": 4.985, "c": 12.477}, "sites": [["Ba", "2g", 0, 0.5, 0.2614], ["Ca", "1a", 0, 0, 0], ["Mg", "1b", 0.5, 0.5, 0], ["Mg", "2g", 0, 0.5, 0.6312], ["Sn", "1c", 0.5, 0.5, 0.5], ["Sn", "1d", 0, 0, 0.5], ["Sn", "2g", 0, 0.5, 0.8554]], "relaxed_in": "r²SCAN", "starting_structure": "a calculated one from the Alexandria database"}, "values": {"sites": {"Sn1": {"isomer_shift_mm_per_s": 2.25, "quadrupole_splitting_mm_per_s": 2.15, "Vzz_1e21_V_per_m2": -25.9, "asymmetry": 0, "Vzz_axis": "along c"}, "Sn2": {"isomer_shift_mm_per_s": 2.27, "quadrupole_splitting_mm_per_s": 2.28, "Vzz_1e21_V_per_m2": -27.5, "asymmetry": 0, "Vzz_axis": "along c"}, "Sn3": {"isomer_shift_mm_per_s": 1.83, "quadrupole_splitting_mm_per_s": 0.93, "Vzz_1e21_V_per_m2": -10.5, "asymmetry": 0.65, "Vzz_axis": "at right angles to c"}}, "mean_isomer_shift_mm_per_s": 2.04}, "ground_state": {"method": "r²SCAN", "program": "dft", "energy_above_hull_meV_per_atom": 56, "magnetic_order": "none"}, "notes_on_the_results": {"notes": ["By Löwdin's projections, Sn1's valence shell holds 1.64 s and 3.26 p electrons, of which the p orbital along the axis of Vzz holds 1.35 electrons, and the two across it 0.95 each on average; Sn2's valence shell holds 1.64 s and 3.23 p electrons, of which the p orbital along the axis of Vzz holds 1.35 electrons, and the two across it 0.94 each on average; Sn3's valence shell holds 1.50 s and 3.82 p electrons, of which the p orbital along the axis of Vzz holds 1.29 electrons, and the two across it 1.26 each on average. These counts move charge from anions to cations, so they compare only between sites with like neighbours, and to about 0.03 electron. In our tests such counts followed large changes of a gradient, but not always those of about 10%. In a few test crystals an s electron was worth about +3.6 mm/s of shift, and a p electron −0.4."]}, "run_times": {"this_property": ["r²SCAN single point with electric field gradients, 2 runs (10 atoms): 14 s (600 k-points) and 26 s (1,296 k-points) on 16 vCPUs (AMD EPYC).", "r²SCAN single point (10 atoms, 294 k-points): 41 s on 4 vCPUs (AMD EPYC).", "Together these used 13 vCPU-minutes."]}}